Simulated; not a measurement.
{"step": "Rh(CH2CHCHCH2)(Cp)* + O* → Rh(CH2CHCHCH)(Cp)* + OH*", "covered_by": "O*, 16 in the cell, or 10.2 a nm²", "abbreviations": {"Cp": "cyclopentadienyl, C5H5"}, "face": "Rh(111)", "about": "Part of a network of reactions for the thermal atomic layer deposition of Rh on itself. The slab was cut from the crystal at rev-vdW-DF2's lattice (a = 3.811 Å), and is 6.6 Å thick, with its lowest 50% of atoms held. In rev-vdW-DF2's tests of this slab with Cl, CO and an adatom, a finer k-mesh than the energies' moved an energy of adsorption by up to 0.01 eV (0.6%), a wider cell (where the site was the same) by 0.04 eV (2.1%), and more held layers by 0.06 eV (3.0%), where the percentages are of those energies' mean size. The clean slab has no moment in rev-vdW-DF2, but r²SCAN+rVV10 has a magnetic state that is 3 meV an atom lower, which isn't used.", "method": "Plane-wave PAW DFT in our DFT code. rev-vdW-DF2 made the structures and vibrations, from starts that learned potentials proposed, and r²SCAN+rVV10, optB88-vdW and RPBE are single points on those structures. optB88-vdW is close kin to rev-vdW-DF2, so their agreement shows little. RPBE has no dispersion, so it binds large fragments too weakly, to the slab and to each other. A star marks what is adsorbed. Energies are electronic, with no zero-point energy unless they say so. PET-MAD ran with D3 dispersion. The slab is Rh100, with its lowest 50 atoms held, in a cell of 1.57 nm² by 27.5 Å, with a dipole correction. Its k-mesh is 2×2 shifted for structures and 3×3 for energies, which are extrapolated from a Gaussian smearing of 0.2 eV. Each energy had a search for lower electronic states. rev-vdW-DF2's also tested for a magnet, and the other methods have spin only where it found one. In a bond or a structure the slab's atoms are marked (s) and the layer's (l), and z is from the slab's highest atom under the layer alone. Atoms count as bonded within 1.22 times the sum of their covalent radii plus 0.1 Å, and hollows of different stacking aren't told apart. Wavenumbers are with the slab held still, so by the reduced mass the stretch of a bond to one of its atoms is too low, by up to about half where that atom is much the lighter. The layer is held still too, so the stretch of a heavy atom's bond to one of its light atoms can be several times too low. The layer's copies are spectators, and whatever the equation names is added to them. Every structure has that same count, which stay whole on the slab but are arranged anew, and its energy is taken against the layer alone, as its own search arranged it, which needn't be the lowest way. What is added can squeeze the spectators into the rest of a small cell, which can cost more than on a wide face at this coverage. Only a metal atom that is added, bare or in a complex, may bond to spectators, and not if one of its ligands is their like. Any other bond to one counts as another species, and so as another step. Whether such a layer would form, or last at a process's temperature, isn't tested here. Each reactant and product is at its lowest found, in a cell of its own with the whole layer. But Rh(CH2CHCHCH2)(Cp)* was sought by landing the free molecule, so a lower form may lie behind a barrier. A path may pass through such a form, and the values still count from the given one.", "the_layer_alone_in_rev-vdW-DF2": {"copies_by_their_bonds": {"O to 3 Rh": 16}}, "search": "The learned potential PET-MAD began 18 scans and 40 guesses with the bonds half made, tried tops in 112 further arrangements of the spectators, and refined the lowest. DFT tried 1 of its lowest paths, and a lower one may exist. Moves between sites, of the spectators too, are taken to be faster than the step.", "known_errors": ["Against 15 barriers of small molecules on Ru, Rh, Ir and NiAl, derived from measurements (three are those of functionals that match molecular beams, one of them RPBE), the mean absolute error was 0.41 eV (46% of the mean size) in rev-vdW-DF2, 0.50 (55%) in r²SCAN+rVV10, 0.35 (39%) in optB88-vdW and 0.16 (18%) in RPBE. On average rev-vdW-DF2 put the 7 from the gas 0.56 eV (77%) too low, the 5 splittings on the surface 0.29 eV (31%) too low and the 3 recombinations 0.28 eV (22%) too high. In rev-vdW-DF2, 29 differences between them of over 0.2 eV (0.87 on average) were 58% off, and 86% had the right sign. So rev-vdW-DF2 missed our pass mark (0.2 eV and 25%, with differences under 50% off and 85% right in sign). RPBE met it. Trends between faces are barely tested. No measured case had a halogen, a precursor or a large ligand, or was on Mo or a silicide.", "In all 26 whole reactions that were checked against tabulated enthalpies (of metal halides, carbonyls and RuO₄), all four methods put the way from the gaseous precursor to the film too far uphill, by a mean 1.6 to 1.9 eV a molecule (47% to 57% of the mean size). Their spread doesn't show this error, and how it's shared among the steps is unknown.", "That check is of clean faces. Among spectators only two values were checked, water's binding among O on Ru and CO's barrier to burning among O on Rh (with 0.44 of a layer, against the measured 0.5), and the mean absolute error was 0.18 eV (20% of the mean size) in rev-vdW-DF2, 0.33 (37%) in r²SCAN+rVV10, 0.18 (21%) in optB88-vdW and 0.27 (30%) in RPBE. These are too few for a pass.", "A lower arrangement may exist. A fragment that is no step's reactant has seldom had such a start.", "Of 161 random states and tops on covered faces, a search twice as long from another seed found one lower by over 0.1 eV for 29 (18%), by 1.12 eV at most, and only a higher one for 25. It found one for 1 of the 2 that had none.", "In 14 random cases with no spin in the narrower cells, VASP's r²SCAN+rVV10 gave the saddles' heights over their two ends within 0.008 eV of this program's on average (1.0% of their mean size), and 0.04 eV at worst."], "outcome": "On the lowest proposed path DFT couldn't converge this step's saddle, so the barrier is only an estimate, which may be too high or too low. The top is no stationary point: DFT relaxed it with its reacting coordinates held where PET-MAD's path was highest, and with springs on any other bond within the adsorbate that was about to part. Its distances from the slab were held too, as a first relaxation slid away from that point or was otherwise unsound. ", "top_above_the_reactants_eV": {"clean": {"rev-vdW-DF2": 1.52, "r²SCAN+rVV10": 1.62, "optB88-vdW": 1.57, "RPBE": 1.81}}, "in_rev-vdW-DF2": {"apart": {"Rh(CH2CHCHCH2)(Cp)*": "Rh to 3 Rh; C to 1 Rh (×5); Rh to a spectator's O", "O*": "O to 3 Rh"}, "at_the_top": {"bonds_to_the_slab_Å": {"O22–Rh(s)": [2.0, 2.04]}, "own_bonds_Å": {"Rh1–C2": 2.02, "Rh1–C5": 2.24, "C2–C5": 1.4, "Rh1–C7": 2.17, "C5–C7": 1.44, "Rh1–C9": 2.19, "C7–C9": 1.41, "Rh1–C12": 2.2, "Rh1–C14": 2.22, "C12–C14": 1.43, "Rh1–C16": 2.2, "C14–C16": 1.43, "Rh1–C18": 2.24, "C16–C18": 1.44, "Rh1–C20": 2.25, "C12–C20": 1.44, "C18–C20": 1.43, "H3–O22": 1.15}, "bader_charge_e": 0.17, "bader_charges_e": {"Rh1": 0.58, "C2": -0.28, "C5": -0.03, "C7": -0.05, "C9": -0.08, "C12": -0.08, "C14": -0.07, "C16": -0.09, "C18": -0.07, "C20": -0.09, "O22": -0.87}, "work_function_eV": {"the_layer_alone": 6.56, "with_it": 4.39}, "to_the_nearest_spectators_Å": ["H10–O(l) 2.42", "H15–O(l) 2.43", "H4–O(l) 2.51"], "structure_Å": "Rh1 0.00 0.00 4.38; C2 1.36 0.04 2.88; H3 0.18 0.10 2.03; H4 2.00 0.85 2.52; C5 1.86 -1.01 3.65; H6 2.89 -1.02 4.02; C7 0.92 -1.96 4.18; H8 1.20 -2.56 5.05; C9 -0.39 -2.03 3.66; H10 -0.60 -1.88 2.60; H11 -1.13 -2.63 4.19; C12 -2.02 0.65 4.97; H13 -2.91 0.14 4.63; C14 -1.38 1.74 4.29; H15 -1.69 2.16 3.33; C16 -0.21 2.09 5.04; H17 0.50 2.86 4.77; C18 -0.17 1.27 6.21; H19 0.59 1.30 6.99; C20 -1.29 0.39 6.18; H21 -1.53 -0.37 6.92; O22 -0.64 0.39 1.28; Rh(s) -1.10 -0.98 -0.15; Rh(s) 0.18 1.25 -0.34; O(l) -2.47 -1.75 1.07; O(l) -2.41 2.75 1.08; O(l) 2.69 2.80 1.10"}}, "notes": ["Some of the clean face's values are from a cell of another width.", "The two faces' tops are bound in unlike ways, so their difference includes a change of path.", "Where a top lies below the reactants or the products, the barrier is only the rise to the higher of those."], "doubts": ["Some of these results are doubtful; see the notes after them."], "notes_on_the_results": {"doubts": ["Rh(CH2CHCHCH2)(Cp)* has a ring that lies on the surface, and holds its Rh by only one carbon, so it's well on the way to splitting.", "Rh(CH2CHCHCH2)(Cp)* on the clean face has a ring that lies on the slab, and holds its Rh by only one carbon, so it's well on the way to splitting.", "In rev-vdW-DF2 2 of 5 starts of Rh(CH2CHCHCH2)(Cp)* on the clean face didn't stay as they were. The lowest of those became Rh(CH2CHCHCH2)* + (Cp)*, 0.44 eV below the given state, which may be short-lived."]}, "run_times": ["a search for a fragment's layers with the learned potential PET-MAD (133 atoms): 1,316 s on 16 vCPUs (AMD EPYC).", "anneals by molecular dynamics, and relaxations with a learned potential, and not DFT (116 atoms): 147 s on one shared H100.", "relaxations with a learned potential, and not DFT (116 atoms): 1 s on one shared H100.", "rev-vdW-DF2 relaxation of a slab in our DFT code, 4 runs (116 atoms): 80 to 96 s each on 16 vCPUs (AMD EPYC).", "rev-vdW-DF2 single point on a slab in our DFT code, with a search for lower electronic states, 4 runs (116 to 138 atoms): 58 to 2,044 s each on 16 vCPUs (AMD EPYC, Intel Xeon).", "a search for a fragment's poses with the learned potential PET-MAD (121 atoms): 1,165 s on 16 vCPUs (AMD EPYC).", "a search for a step's saddles with the learned potential PET-MAD, 2 runs (122 to 138 atoms): 3,347 to 5,031 s each on 16 vCPUs (AMD EPYC, Intel Xeon).", "a search for a fragment's poses among spectators with the learned potential PET-MAD (137 atoms): 1,156 s on 16 vCPUs (AMD EPYC).", "rev-vdW-DF2 search for a saddle and its ends in our DFT code, with the learned potential PET-MAD choosing the steps, 2 runs (138 atoms): 7,562 to 17,494 s each on 16 vCPUs (Intel Xeon).", "r²SCAN+rVV10 single point on a slab in our DFT code, with a search for lower electronic states, 2 runs (116 to 138 atoms): 560 to 1,075 s each on 16 vCPUs (AMD EPYC, Intel Xeon).", "optB88-vdW single point on a slab in our DFT code, with a search for lower electronic states, 2 runs (116 to 138 atoms): 154 to 536 s each on 16 vCPUs (AMD EPYC, Intel Xeon).", "RPBE single point on a slab in our DFT code, with a search for lower electronic states, 2 runs (116 to 138 atoms): 140 to 240 s each on 16 vCPUs (AMD EPYC, Intel Xeon).", "rev-vdW-DF2 relaxation of a held top in our DFT code, with the learned potential PET-MAD choosing the steps (138 atoms): 304 s on 16 vCPUs (Intel Xeon).", "rev-vdW-DF2 force constants of an adsorbate by finite differences in our DFT code, 4 runs (138 atoms): 1,751 to 5,328 s each on 16 vCPUs (Intel Xeon)."]}